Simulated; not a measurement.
{"formula": "ReB2", "space_group": "P6_3/mmc", "property": "the elastic constants, and the bulk, shear and Young's moduli, in a hybrid", "method": {"name": "small strains in a hybrid, starting from the crystal as relaxed in PBE0", "program": "dft", "run_in": "PBE0", "as_run": ["The DFT code strained the relaxed crystal in PBE0. Its stresses are corrected for a coarse k-mesh by runs of r²SCAN. r²SCAN has next to no gap there, so that correction is rough. With unscreened exchange a metal's shear constants may be further off."], "in_general": "The crystal is strained slightly along each independent direction, in the hybrid that relaxed it and its own magnetic order. Each cell's atoms are relaxed on a coarse k-mesh, and r²SCAN's change of stress on a fine one corrects for that, except in a magnetic or correlated insulator, or where a strain nearly closes r²SCAN's gap. The moduli are Hill's means at 0 K. The DFT code relaxes the crystal and each strained cell's atoms, and gives the stresses. Our own scripts combine them and fit the constants."}, "caution": "Some of these results are doubtful; see the notes after them.", "structure": {"cell": {"a": 2.888, "c": 7.447}, "sites": [["Re", "2c", "1/3", "2/3", 0.25], ["B", "4f", "1/3", "2/3", 0.5483]], "relaxed_in": "PBE0", "starting_structure": "a measured one from the Crystallography Open Database"}, "values": {"bulk_modulus_in_GPa": 372, "shear_modulus_in_GPa": 301, "Young's_modulus_in_GPa": 712}, "notes_on_the_results": {"notes": ["The DFT code strained the relaxed crystal in PBE0. Its stresses are corrected for a coarse k-mesh by runs of r²SCAN. r²SCAN has next to no gap there, so that correction is rough. With unscreened exchange a metal's shear constants may be further off.", "Elastic constants in GPa (atoms relaxed under strains of about 2%, x along a and y in the plane of a and b): C₁₁ = 700, C₁₂ = 184, C₁₃ = 125, C₃₃ = 1125, C₄₄ = 292.", "A polycrystal, by Hill's mean: bulk modulus 372 GPa, shear modulus 301 GPa, Young's modulus 712 GPa, Poisson's ratio 0.18.", "With 400 k-points on the coarse mesh in place of 324, the bulk and shear moduli are 371 and 300 GPa, and single strains' stiffnesses move by up to 1%.", "Held at the hybrid's lattice and not its own, and with its atoms relaxed, r²SCAN gives a bulk modulus of 372 GPa and a shear modulus of 300 GPa."], "on_the_method": {"caveats": ["With 400 k-points on the coarse mesh in place of 324, the bulk and shear moduli are 371 and 300 GPa, and single strains' stiffnesses move by up to 1%."]}}, "run_times": {"this_calculation": ["r²SCAN relaxation in a fixed cell for the elastic constants, 5 runs (6 atoms, 4,761 k-points): from 5 s (3 steps) to 31 s (4 steps) on 16 vCPUs, summing to 75 s.", "PBE0 relaxation in a fixed cell for the elastic constants, 4 runs (6 atoms, 324 k-points): from 20 s (1 step) to 1.7 min (4 steps) on 16 vCPUs, summing to 3.4 min.", "r²SCAN single point for the elastic constants, 10 runs (6 atoms): from 1 s (324 k-points) to 5 s (4,761 k-points) on 4 vCPUs (AMD EPYC), summing to 22 s.", "r²SCAN single point for the elastic constants, 2 runs (6 atoms, 4,761 k-points): 10 to 13 s each on 16 vCPUs (Intel Xeon).", "PBE0 single point for the elastic constants, 4 runs (6 atoms, 400 k-points): 15 to 70 s each on 16 vCPUs (Intel Xeon), summing to 2.4 min.", "Together these used 2.0 vCPU-hours."]}}